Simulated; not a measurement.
{"formula": "Rb2LiTlTe2", "space_group": "Ibam", "property": "refractive index and optical absorption", "method": {"name": "r²SCAN+rVV10 by independent particles, moved to HSE06's gap, without excitons, local fields, phonons or spin–orbit coupling", "program": "dft", "known_error": "In our tests on 54 crystals with direct gaps over 1.2 eV, it missed the refractive index measured below the gap by 3% on average, while Abbe numbers were about a quarter too high, and absorption near the edge was often only half the measured."}, "notes": ["If p, d or f levels of Tl and Te form a band edge, spin–orbit coupling mixes them, which can brighten a weak or forbidden transition, though not one that parity forbids, and can shrink the spread between polarisations.", "The onsets share the error of HSE06's gap. In our tests on 150 semiconductors to which it gave 1 to 4 eV, HSE06 missed the measured gap by 0.3 eV on average, and was up to about 1 eV too narrow in ionic ones.", "Coordinates of k are in the reciprocal axes of the conventional cell.", "The remaining notes are on the crystal's structure and ground state.", "The gap in r²SCAN+rVV10 is typically 20 to 30% too narrow, by our tests.", "With spin–orbit coupling a gap in r²SCAN+rVV10 is usually too narrow, so it needn't be nearer the real one than the gap without."], "caution": "Some of these results are doubtful; see the notes after them.", "structure": {"cell": {"a": 7.486, "b": 16.228, "c": 7.209}, "sites": [["Rb", "8j", 0.2329, 0.3325, 0], ["Li", "4a", 0, 0, 0.25], ["Tl", "4b", 0.5, 0, 0.25], ["Te", "8j", 0.2046, 0.1073, 0]], "relaxed_in": "r²SCAN+rVV10", "starting_structure": "a calculated one from the Alexandria database"}, "values": {"refractive_index_at_long_wavelengths": 2.45, "electronic_permittivity": 5.98, "refractive_index_at_589_nm": 2.88, "refractive_index_at_589_nm_by_polarisation": {"along a": 3.01, "along b": 2.67, "along c": 2.94}, "birefringence_at_long_wavelengths": 0.186, "birefringence_at_589_nm": 0.339, "abbe_number": null, "onset_of_direct_absorption_at_1_per_μm_eV": 2.19, "onset_above_band_gap_eV": 0.47, "onset_of_direct_absorption_at_10_per_μm_eV": 2.49, "direct_absorption_at_589_nm_per_μm": 0.42, "efficiency_of_an_ideal_solar_cell_0.5_μm_thick_by_direct_absorption_percent": 16.7}, "ground_state": {"method": "r²SCAN+rVV10", "program": "dft", "energy_above_hull_meV_per_atom": 46, "magnetic_order": "none"}, "notes_on_the_results": {"notes": ["Every transition is moved up by 0.22 eV, which makes the least direct gap 1.83 eV, as in HSE06. The band gap in HSE06 is 1.72 eV, and without phonons nothing is absorbed between the two.", "The transition across r²SCAN+rVV10's least direct gap, at a point near k = (0.59, 0, 0), is forbidden or nearly so: its Kane energy 2|p|²/m is under 0.01 eV. The first transition at that point whose mean Kane energy is 1 eV or more lies 1.18 eV higher.", "Direct absorption that is under 1 per μm, but can still matter in a thick piece, begins at the least direct gap of 1.83 eV.", "Some polarisation reaches 1 per μm at 2.17 eV, and at 2.28 eV all of them do, a spread of 0.11 eV. By axis, it is first reached at 2.28 eV along a, 2.22 eV along b and 2.17 eV along c.", "Up to 9 eV, the mean ε₂, smoothed by 0.1 eV, has a peak of 10 at 4.1 eV.", "Light of 589 nm lies above the direct gap, so the index there is the real part of a complex one, which we haven't tested and which can change fast with the wavelength. The mean index rises by 0.4127 from 656 to 486 nm, for an Abbe number of 4.6, which doesn't count, since the crystal absorbs at or near those wavelengths.", "Sunlight (AM1.5G) offers 21.9 mA/cm² above the band gap of 1.72 eV, of which a film 500 nm thick on a mirror, with no reflection at its front, absorbs 12.9 by direct transitions. With only the radiative loss of a perfect absorber with that gap, a film's efficiency would be 16.7%.", "Spin–orbit coupling, which is left out, narrows the least direct gap by 0.15 eV, and may move the onsets by as much. The absorption at 589 nm could then be much stronger."]}, "run_times": {"this_property": ["HSE06 single point with band energies (12 atoms, 32 k-points, bands at 7 k-points): 35 s on 16 vCPUs (Intel Xeon).", "r²SCAN+rVV10 single point with independent-particle optics (12 atoms, 36 k-points, 18-point k-mesh for the optics, 141 bands, k·p interpolation between the k-points): 53 s on 4 vCPUs (Intel Xeon).", "r²SCAN+rVV10 single point with independent-particle optics (12 atoms, 36 k-points, 1 k-point for the optics, 26 empty bands): 47 s on 4 vCPUs (Intel Xeon).", "Together these used 16 vCPU-minutes."]}}